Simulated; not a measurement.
{"formula": "Zn2P2S6", "space_group": "C2/m", "property": "Seebeck coefficient against doping and temperature", "of": {"carriers": "holes"}, "method": {"name": "Boltzmann equation at a constant relaxation time, on r²SCAN's bands with spin–orbit coupling and without rVV10", "program": "The DFT code and BoltzTraP2 26.3.1"}, "notes": ["BoltzTraP2 interpolated the bands from 484 k-points that symmetry leaves distinct, and misses further points near the edges by about 1 meV.", "Each mass is that of one parabolic band with as many holes and the same conductivity or Seebeck coefficient.", "The values without an axis are for grains of all orientations side by side. In so low a symmetry the axes are the conductivity's principal ones, which are found anew at each doping and temperature.", "While one sign of carrier conducts, the coefficient depends on how the relaxation time changes with energy, and not on its length. The second set of values has scattering in proportion to the density of states, which in doped crystals missed measurements by more, nearly always falling short, and sometimes had the wrong sign.", "The highest power factor is sought among the dopings of 10¹⁷ to 10²¹ per cm³ that give the coefficient the carriers' own sign, and leave the Fermi level within 0.5 eV of the gap.", "Doping only moves the Fermi level in the static crystal's bands, which is crude at 10²¹ per cm³. Phonon drag and polarons are left out, and whether the crystal can be so doped or so heated isn't calculated.", "The remaining notes are on the crystal's structure and ground state.", "The gap in r²SCAN+rVV10 is typically 20 to 30% too narrow, by our tests."], "caution": "Some of these results are doubtful; see the notes after them.", "values": {"net_doping_per_cm3": [1e+18, 1e+19, 1e+20, 1e+21], "seebeck_coefficient_microvolt_per_K": {"300 K": [566, 369, 186, 54], "600 K": [661, 463, 269, 96], "900 K": [710, 512, 316, 132]}, "seebeck_coefficient_with_scattering_by_density_of_states_microvolt_per_K": {"300 K": [499, 303, 126, 29], "600 K": [598, 400, 209, 54], "900 K": [652, 454, 259, 81]}, "seebeck_coefficient_by_axis_microvolt_per_K": {"best conducting": {"300 K": [570, 373, 190, 54], "600 K": [663, 465, 270, 94], "900 K": [709, 511, 314, 126]}, "second": {"300 K": [564, 368, 184, 53], "600 K": [660, 462, 268, 98], "900 K": [710, 512, 316, 132]}, "third": {"300 K": [542, 345, 158, 53], "600 K": [641, 444, 252, 119], "900 K": [735, 538, 345, 201]}}, "conductivity_over_relaxation_time_1e18_per_ohm_m_s": {"300 K": [0.037, 0.37, 3.6, 28], "600 K": [0.032, 0.32, 3.1, 25], "900 K": [0.026, 0.26, 2.6, 22]}, "conductivity_over_relaxation_time_by_axis_1e18_per_ohm_m_s": {"best conducting": {"300 K": [0.054, 0.54, 5.2, 43], "600 K": [0.047, 0.47, 4.6, 38], "900 K": [0.04, 0.4, 3.9, 32]}, "second": {"300 K": [0.053, 0.52, 5.0, 39], "600 K": [0.044, 0.44, 4.3, 35], "900 K": [0.037, 0.37, 3.6, 30]}, "third": {"300 K": [0.0049, 0.048, 0.43, 2.2], "600 K": [0.0034, 0.033, 0.31, 2.2], "900 K": [0.0028, 0.028, 0.27, 2.4]}}, "fermi_level_below_the_valence_band_top_eV": {"300 K": [-0.1, -0.04, 0.03, 0.17], "600 K": [-0.27, -0.15, -0.02, 0.16], "900 K": [-0.46, -0.28, -0.1, 0.12]}, "conductivity_mass_in_electron_masses": {"300 K": [0.76, 0.76, 0.79, 1.0], "600 K": [0.89, 0.89, 0.92, 1.1], "900 K": [1.1, 1.1, 1.1, 1.3]}, "seebeck_mass_in_electron_masses": {"300 K": [1.8, 1.8, 1.8, 1.8], "600 K": [1.8, 1.8, 1.8, 1.7], "900 K": [1.8, 1.8, 1.8, 1.7]}, "highest_power_factor_over_relaxation_time_1e10_W_per_m_K2_s": {"300 K": 13, "600 K": 29, "900 K": 41}, "doping_at_that_power_factor_per_cm3": {"300 K": 2e+20, "600 K": 4e+20, "900 K": 6e+20}, "seebeck_coefficient_at_that_power_factor_microvolt_per_K": {"300 K": 130, "600 K": 164, "900 K": 175}, "gap_of_these_bands_eV": 2.53}, "structure": {"cell": {"a": 5.946, "b": 10.297, "c": 6.758, "beta": 106.93}, "sites": [["Zn", "4g", 0, 0.1674, 0], ["P", "4i", 0.4434, 0, 0.8303], ["S", "4i", 0.2505, 0, 0.2462], ["S", "8j", 0.2474, 0.3345, 0.2474]], "relaxed_in": "r²SCAN+rVV10", "starting_structure": "a calculated one from the Materials Project"}, "ground_state": {"method": "r²SCAN+rVV10", "program": "dft", "energy_above_hull_meV_per_atom": 0, "magnetic_order": "none"}, "notes_on_the_results": {"notes": ["The bands have a gap of 2.53 eV, against a gap of 2.53 eV without spin–orbit coupling.", "Within 0.3 eV of their top, the valence bands have maxima at a point near k = (0.33, 1, −0.38) (2 valleys). Here k is in the reciprocal axes of the conventional cell. Valleys with a barrier of under 15 meV between them count as one."], "on_the_method": {"known_error": "In our only tests with gaps over 1 eV in r²SCAN, on three oxides and TiCoSb, whose gaps reach 2.2 eV, it fell short of all 14 measured coefficients, typically by a third."}}, "run_times": {"this_property": ["r²SCAN single point, 2 runs (10 atoms): 4 s (48 k-points) and 12 s (192 k-points) on 4 vCPUs.", "r²SCAN single point with band energies, 3 runs (10 atoms, 48 k-points): from 10 s (bands at 54 k-points) to 14 s (bands at 119 k-points) on 4 vCPUs, summing to 37 s.", "r²SCAN+SOC single point with band energies, 3 runs (10 atoms, 48 k-points): from 12 s (bands at 63 k-points) to 33 s (bands at 234 k-points) on 16 vCPUs (AMD EPYC), summing to 78 s.", "BoltzTraP2, band interpolation and Boltzmann transport (10 atoms, 9 bands, 484 irreducible k-points): 5 s on 4 vCPUs (AMD EPYC).", "BoltzTraP2, band interpolation and search for valleys (10 atoms, 9 bands, 484 irreducible k-points): 3 s on 4 vCPUs (AMD EPYC).", "Together these used 25 vCPU-minutes."]}}